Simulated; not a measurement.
{"formula": "ZrTi2AuO", "space_group": "P4/mmm", "property": "magnetic ground state among collinear orders", "method": {"name": "r²SCAN", "program": "dft", "known_error": "On metals with no moment on V to Ni or in an f shell in our tests, it told rightly whether a magnet has a net moment or is an antiferromagnet in 4 of 7, gave moments to 7 of 18 that have no magnetic order, and made weak magnets' moments several times too large. Its competing phases and elements may have used any of our builds. Put on one zero, their energies agreed within 0.13 meV per atom in nine of ten, but about one magnetic run in fifty ended in another state."}, "notes": ["The moments are spins alone, and a site's is that within a sphere whose radius is about 0.4 of its atom's shortest bond.", "The values with spin–orbit coupling rest on a further run, with no atom moved and the spins started along c. All the others leave it out.", "r²SCAN can give a metal moments that are too large, or that the real one lacks, and can choose the wrong order."], "caution": "Some of these results are doubtful; see the notes after them.", "structure": {"cell": {"a": 4.141, "c": 4.448}, "sites": [["Zr", "1a", 0, 0, 0], ["Ti", "2e", 0, 0.5, 0.5], ["Au", "1c", 0.5, 0.5, 0], ["O", "1b", 0, 0, 0.5]], "relaxed_in": "r²SCAN", "starting_structure": "a calculated one from the Alexandria database"}, "values": {"magnetic_order": "antiferromagnetic", "kind_of_order_is_decided_in_this_method": true, "net_moment_μB_per_formula_unit": 0.0, "site_moments_μB": {"Ti": [0.76, -0.76]}, "with_spin_orbit": {"sizes_of_spin_moments_μB": {"Ti": 0.77}}, "without_it_on_the_same_k_points": {"sizes_of_spin_moments_μB": {"Ti": 0.77}}, "list_of_orders": [{"order": "spins opposed in half of the Ti–Ti pairs at 2.92 Å, all of the other Ti–Ti pairs at 4.13 Å, none of the bridged Ti–Ti pairs at 4.13 Å and none of the Ti–Ti pairs at 4.44 Å (0.5 μB on Ti)", "energy_meV_per_magnetic_atom": -3.8}, {"order": "the ground state's order (spins opposed in half of the Ti–Ti pairs at 2.92 Å, none of the other Ti–Ti pairs at 4.13 Å, all of the bridged Ti–Ti pairs at 4.13 Å and all of the Ti–Ti pairs at 4.44 Å)", "energy_meV_per_magnetic_atom": -3.6}, {"order": "spins opposed in none of the Ti–Ti pairs at 2.92 Å, none of the other Ti–Ti pairs at 4.13 Å, none of the bridged Ti–Ti pairs at 4.13 Å and all of the Ti–Ti pairs at 4.44 Å (0.5 μB on Ti)", "energy_meV_per_magnetic_atom": -3.4}, {"order": "parallel spins (0.5 μB on Ti)", "energy_meV_per_magnetic_atom": 0}]}, "ground_state": {"method": "r²SCAN", "program": "dft", "energy_above_hull_meV_per_atom": 31}, "notes_on_the_results": {"notes": ["By their coarse meshes of k-points, the list's energies can be several meV off.", "Spins are opposed in half of the Ti–Ti pairs at 2.93 Å and in half at 4.14 Å. The pairs that O bridges at over 140° are Ti–O–Ti at 4.14 Å (180°), all opposed.", "This is the lowest state found from 12 collinear starts. The list's distances and energies, per Ti, are from rougher runs with fewer k-points, on the structure relaxed from parallel spins. With the two compared states relaxed and with the full k-points, this state lies 14.3 meV per Ti below parallel spins. The order that is lowest in the list has no final run to set against this one, so the pattern of the opposed spins is in doubt. The list leaves out further states, from −2.1 up.", "In its magnetic order, a distortion shifts atoms by up to 0.04 Å, which is averaged out in the structure that is given."]}}